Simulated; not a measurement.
{"formula": "Sr2RhTaO6", "space_group": "I4/m", "property": "doping limits", "method": {"name": "r²SCAN supercells of the charged native defects, at one k-point, corrected for their size, and set against HSE06's band edges", "program": "VASP 6.6.1, with our DFT code for the band edges and the permittivity, and pydefect 0.10.1 for the correction", "known_error": "Where two crystals' limits differed by 0.75 eV or more, the one with the lower value had reached the higher measured carrier density in 26 of 26 p-type pairs, mostly against three oxides, and 36 of 47 n-type ones, and in wide gaps the limits can be too hopeful by 0.7 eV or more."}, "notes": ["The limits are from vacancies of Sr, Rh, Ta and O; interstitial Sr, Rh, Ta and O; the antisites O on Sr, O on Rh, O on Ta, Sr on O, Rh on O, Rh on Sr, Ta on O, Ta on Sr, Ta on Rh, Sr on Rh, Sr on Ta and Rh on Ta. Net charges are in brackets, with any spin. With its electrons paired, each is taken at its usual charges, or, if it has none, at growing charges of both signs, up to one that is too great for it, and beyond 4 only as far as its ions' full charges lead. Unpaired electrons are tried where one of those states has a level for them. A listed state needn't be the defect's stable one anywhere in the gap, and at a high charge may include carriers that the host traps beside it. The supercell has 60 atoms, and its images lie 9.7 Å apart. There, at one mean-value k-point, away from Γ, VASP relaxed 117 defect structures with PBEsol, and then, with r²SCAN, each defect's best at each charge that it held. A relaxation stops, often at its first step in the second functional, once it is predicted to gain under 4 meV more in the first or 8 meV in the second, and that gain is counted. One that runs out of steps may have up to 50 meV left. The size correction (after Kumagai and Oba) uses a static permittivity of 18 to 21 by axis.", "A limit is the Fermi level at which the first of these native defects costs nothing, and says nothing of whether a dopant dissolves or is shallow.", "The remaining notes are on the crystal's structure and ground state.", "In our tests on compounds of Rh, Ir, Pd, Pt or Au with oxygen or a halogen, the gap in r²SCAN was typically 30 to 50% narrower than HSE06's, which may itself be too wide."], "caution": "Some of these results are doubtful; see the notes after them.", "values": {"host_band_gap_eV": 3.02, "p_type_limit_above_valence_band_eV": 0.63, "n_type_limit_below_conduction_band_eV": 0.84, "growth_for_these_limits": "the best for each doping"}, "structure": {"cell": {"a": 5.593, "c": 8.001}, "sites": [["Sr", "4d", 0, 0.5, 0.25], ["Rh", "2a", 0, 0, 0], ["Ta", "2b", 0, 0, 0.5], ["O", "4e", 0, 0, 0.2534], ["O", "8h", 0.2157, 0.2913, 0]], "relaxed_in": "r²SCAN", "starting_structure": "a calculated one, made by putting other elements into a structure from the Materials Project or the Crystallography Open Database and relaxing it with the learned potential PET-OMat"}, "ground_state": {"method": "r²SCAN", "program": "our DFT code", "energy_above_hull_meV_per_atom": 0, "magnetic_order": "none"}, "notes_on_the_results": {"notes": ["Aligned by the mean electrostatic potential, HSE06's valence-band top lies 0.98 eV below r²SCAN's, and its conduction-band bottom 0.54 eV above r²SCAN's, whose gap is 1.50 eV with the supercell's settings. These values leave out spin–orbit coupling, which narrows the ground state's gap by 0.04 eV. In compounds of Rh, HSE06's gap may err either way, and the limits with it, which we haven't checked. The chemical potentials are bounded by the crystal's competing phases, calculated in our DFT code with r²SCAN at 0 K, and by O₂ at 1000 K and 1 bar, with free energies from CODATA and the NIST-JANAF tables. Any lower form of its own formula is ignored.", "p-type limit: 0.63 eV, counted from the valence-band top into the gap. With the Fermi level there, Ta on Rh (2+) costs nothing. This is in the growth that favours p-type doping most, with chemical potentials, counted from the elements at 0 K, of −5.20 eV for Sr, −0.82 eV for Rh, −9.65 eV for Ta and −1.10 eV for O, in equilibrium with O₂ gas at 1000 K and 1 bar, solid Sr₆Rh₅O₁₅ from the Materials Project and solid Sr₃Rh₁₆O₃₂ from the Materials Project.", "In that growth, with the Fermi level at the valence-band top, the formation energies, in the order in which the donors would pin it, are −1.26 eV for Ta on Rh (2+), 1.27 eV for the O vacancy (2+), 3.33 eV for Ta on Sr (3+), 7.82 eV for interstitial Ta (5+), 4.73 eV for Rh on O (3+), 3.18 eV for interstitial Rh (2+, spin 1/2), 6.89 eV for Sr on O (4+), 1.96 eV for the O vacancy (+, spin 1/2), 9.21 eV for interstitial Ta (4+, spin 1/2), 11.58 eV for Ta on O (5+), 7.21 eV for Sr on O (3+, spin 1/2), 2.41 eV for Rh on Sr (+), 4.84 eV for Ta on Sr (2+, spin 1/2), 5.28 eV for Rh on O (2+, spin 1/2), 5.74 eV for interstitial Sr (2+), 11.88 eV for Ta on O (4+, spin 1/2), 4.19 eV for interstitial Rh (+), 12.68 eV for Ta on O (3+), 8.56 eV for Sr on O (2+), 6.27 eV for Rh on O (+), 14.53 eV for Ta on O (2+, spin 1/2), 10.29 eV for Sr on O (+, spin 1/2) and 16.55 eV for Ta on O (+, spin 1). For a lower form of interstitial Ta (5+) there is only a rough estimate from PBEsol, by which it would pin the Fermi level later. Ta on Rh (2+) has 6 O at 1.97 Å, where Rh had 6 O at 2.03 Å.", "n-type limit: 0.84 eV, counted from the conduction-band bottom into the gap. With the Fermi level there, the Rh vacancy (3−) costs nothing. This is in the growth that favours n-type doping most, with chemical potentials, counted from the elements at 0 K, of −4.24 eV for Sr, 0.00 eV for Rh, −7.47 eV for Ta and −1.92 eV for O, in equilibrium with elemental Rh, solid Sr₅Ta₄O₁₅ from the Materials Project and solid Sr₄RhTaO₈ (structure by analogy).", "In that growth, with the Fermi level at the conduction-band bottom, the formation energies, in the order in which the acceptors would pin it, are −2.53 eV for the Rh vacancy (3−), −1.58 eV for Rh on Ta (2−), −3.24 eV for the Ta vacancy (5−), −1.18 eV for the Sr vacancy (2−), −1.69 eV for Rh on Ta (3−, spin 1/2), −1.16 eV for the Ta vacancy (4−, spin 1/2), −0.82 eV for Sr on Ta (3−), −0.23 eV for Rh on Ta (−, spin 1/2), −0.05 eV for O on Sr (4−), 0.24 eV for O on Ta (5−), 0.64 eV for O on Rh (3−), 0.71 eV for O on Sr (3−, spin 1/2), 1.26 eV for O on Ta (4−, spin 1/2), 0.84 eV for interstitial O (2−), 0.54 eV for Sr on Rh (−), 1.61 eV for Sr on Ta (2−, spin 1/2), 2.72 eV for O on Ta (3−), 2.08 eV for O on Sr (2−), 2.13 eV for interstitial O (−, spin 1/2), 5.76 eV for Rh on O (−) and 18.52 eV for Ta on O (−). For O on Ta (7−), Sr on O (2−), Sr on O (4−) and Ta on O (3−) there is only a rough estimate from PBEsol, by which each would pin the Fermi level later. Around the Rh vacancy (3−), its 6 nearest O (at first 2.03 Å away) move about 0.15 Å outwards.", "Interstitial Rh (3+), O on Sr (2+), O on Sr (+), O on Rh (+), O on Ta (+), Rh on O (5+), Rh on O (4+), Ta on O (7+), Ta on O (6+), O on Rh (−), O on Ta (−) and O on Ta (2−) are left out, since each doesn't hold that charge here, and takes electrons from the valence band or from distant atoms. Interstitial Sr (+), O on Rh (5−), O on Rh (4−), Rh on O (3−) and Rh on O (2−) are left out, since each doesn't hold that charge here, and gives electrons to the conduction band or to distant atoms. Whether a defect holds a charge was tested only in PBEsol or r²SCAN, so a state that is left out might be held with the Fermi level between r²SCAN's band edge and HSE06's. The p-type limit lies beyond r²SCAN's own band edge, so such a state could pin the Fermi level sooner. A hole or an electron in a wide orbital that is made of a band's own states is taken to move with that band's edge from r²SCAN to HSE06. The formation energies above include that change, which is 0.98 eV for the Ta vacancy (4−, spin 1/2), 0.98 eV for Sr on Ta (2−, spin 1/2) and 2.17 eV for Ta on O (−).", "Another form of this crystal is 1 meV per atom lower, so this one may be unstable to a distortion that this supercell can't hold."]}, "run_times": {"this_property": ["Our DFT code, HSE06 single point with band energies (10 atoms, 4×4×4 k-mesh, bands at 3 k-points): 24 s on 16 vCPUs (AMD EPYC).", "Our DFT code, r²SCAN single point with band energies (10 atoms, 6×6×6 k-mesh, bands at 4 k-points): 12 s on 4 vCPUs (AMD EPYC).", "Our DFT code, r²SCAN DFPT Γ-point phonons, permittivity and Born charges with their ground state (10 atoms, 5×5×5 k-mesh, further k-points of its own for the field's response): 26 s on 16 vCPUs (AMD EPYC).", "pydefect, finite-size charge corrections, 163 runs: 1 to 3 s each on 4 vCPUs, summing to 5.3 min.", "Its runs, timed or not, include those on the perfect crystal, and any on an element, but not those behind its hull of competing phases."]}}